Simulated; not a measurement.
{"material": "amorphous Hf₀.₉Er₀.₁O₁.₉₅ on 4H-SiC", "family": "amorphous insulators on GaN and silicon carbide", "design": {"channel": "4H-SiC", "host": "Hf", "guest": "Er", "share": 0.1, "nitrogen": 0}, "what": "one periodic stack of amorphous Hf₀.₉Er₀.₁O₁.₉₅ and 4H-SiC(0001), with two interfaces", "formula": "Er4Hf31C120H24O80Si120", "method": "Quenched from the melt with the learned potential PET-MAD, and partly relaxed in r²SCAN (our DFT code) with the channel's inner planes held. The barriers use this stack's line-up, HSE06 edges for the channel, and dielectric-dependent PBE0 edges for the vibrating glass. The channel is two mirrored halves, whose backs are capped with hydrogen and face each other across a gap.", "check_against_measurements": {"summary": "Barriers for holes were compared with 18 photoemission values from three groups, mostly of simple oxides on GaN. A change of insulator within one group's values was 0.63 eV off, against 1.03 eV for predicting no change, but among the metal oxides alone it was hardly better than predicting no change. Barriers for electrons failed the same check (1.6 eV off, no better than no change), and oxynitrides, the interface's own dipole and the other properties are unchecked.", "properties": {"barrier for holes": {"bar": "missed, with an error in a change of 0.63 eV, where 0.5 was allowed and predicting no change gives 1.03", "least_change_taken_as_resolved": "0.65 eV"}}, "failed": {"barrier for electrons": "an error in a change of 1.63 eV, against a bar of 0.50 and 1.60 for predicting no change"}}, "known_limit": "Against 12 measured cases on GaN and SiC, ten of this method's conduction edges were within about 0.8 eV, as often high as low. MgO's was about 3 eV too low, and that of an oxide of Al and Ti 1.5 eV too high. So a change in the barrier for electrons between insulators was no better than predicting none. Where our DFT code holds a lanthanide's 4f shell in the core, it uses pslibrary's PAW files with an added f projector. That projector was set by agreement with VASP, so a repeat in VASP isn't wholly independent.", "caveats": ["The learned potential treated Er as Y. DFT has Er with its 4f shell in the core, so the edges leave out any 4f levels.", "By our own rule, a cell is partly crystallised if its cations' strongest Bragg peak is over half a perfect crystal's. Glassy ones have 0.15 to 0.4 of it, and some lie between.", "The hybrid's gaps of these glasses can miss those of real films by about 2 eV either way. Silica's is 9.9 eV against a measured 8.9 (Afanas'ev and Stesmans, 2000), and MgO's barriers on GaN are 2.3 eV for holes and 0.1 for electrons, against a measured 1.2 and 2.8 (Supardan and colleagues, 2019)."], "against_photoemission": "This very pair wasn't compared. In the check's HfO₂ on 4H-SiC, the insulator's conduction edge over the channel's valence edge is 0.23 eV above one group's measured value, and the barrier for holes is 0.57 eV above one group's measured value. This design may miss by another amount.", "quench_ps": 13.8, "partly_crystallised": false, "strongest_bragg_peak_of_the_cations": 0.3, "barriers_ev": {"electrons": 0.566, "holes": 2.379}, "r2scan_gap_at_one_k_point_ev": 2.709, "largest_force_left_ev_angstrom": 0.346, "structure_from_learned_potential": {"lattice_angstrom": [[9.228, 5.328, 0.0], [-9.228, 5.328, 0.0], [0.0, 0.0, 46.222]], "sites_fractional": [["Si", 0.9993, 0.4983, 0.5932], ["Si", 0.1681, 0.834, 0.595], ["Si", 0.0005, 0.9973, 0.5934], ["Si", 0.1653, 0.33, 0.593], ["Si", 0.332, 0.6642, 0.5934], ["Si", 0.3339, 0.1691, 0.5938], ["Si", 0.5006, 0.5036, 0.5925], ["Si", 0.6664, 0.8347, 0.5928], ["Si", 0.4969, 0.9981, 0.5943], ["Si", 0.6649, 0.3296, 0.5921], ["Si", 0.8317, 0.6672, 0.5922], ["Si", 0.8279, 0.1639, 0.593], ["C", 0.1658, 0.6657, 0.5803], ["C", 0.3327, 0.001, 0.5803], ["C", 0.1668, 0.1659, 0.5794], ["C", 0.3311, 0.4981, 0.5792], ["C", 0.4972, 0.8323, 0.5797], ["C", 0.5008, 0.3354, 0.5796], ["C", 0.6662, 0.6682, 0.5787], ["C", 0.8336, 0.0005, 0.5795], ["C", 0.6629, 0.1631, 0.5791], ["C", 0.8328, 0.4983, 0.5794], ["C", 0.0012, 0.8316, 0.5797], ["C", 0.998, 0.3311, 0.58], ["Si", 0.1665, 0.6667, 0.5389], ["Si", 0.333, 0.0001, 0.5391], ["Si", 0.1668, 0.1665, 0.5387], ["Si", 0.3328, 0.4997, 0.5385], ["Si", 0.4992, 0.8332, 0.5388], ["Si", 0.5, 0.3336, 0.5386], ["Si", 0.6665, 0.6671, 0.5383], ["Si", 0.8334, 0.0002, 0.5387], ["Si", 0.6656, 0.1655, 0.5384], ["Si", 0.8334, 0.4997, 0.5385], ["Si", 0.0007, 0.8332, 0.5388], ["Si", 0.9996, 0.3328, 0.5387], ["C", 0.1667, 0.5, 0.5249], ["C", 0.3333, 0.8333, 0.5249], ["C", 0.1667, 1.0, 0.5249], ["C", 0.3333, 0.3333, 0.5249], ["C", 0.5, 0.6667, 0.5249], ["C", 0.5, 0.1667, 0.5249], ["C", 0.6667, 0.5, 0.5249], ["C", 0.8333, 0.8333, 0.5249], ["C", 0.6667, 1.0, 0.5249], ["C", 0.8333, 0.3333, 0.5249], ["C", 0.0, 0.6667, 0.5249], ["C", 0.0, 0.1667, 0.5249], ["Si", 0.1667, 0.5, 0.4839], ["Si", 0.3333, 0.8333, 0.4839], ["Si", 0.1667, 1.0, 0.4839], ["Si", 0.3333, 0.3333, 0.4839], ["Si", 0.5, 0.6667, 0.4839], ["Si", 0.5, 0.1667, 0.4839], ["Si", 0.6667, 0.5, 0.4839], ["Si", 0.8333, 0.8333, 0.4839], ["Si", 0.6667, 1.0, 0.4839], ["Si", 0.8333, 0.3333, 0.4839], ["Si", 0.0, 0.6667, 0.4839], ["Si", 0.0, 0.1667, 0.4839], ["C", 0.1667, 0.6667, 0.4703], ["C", 0.3333, 0.0, 0.4703], ["C", 0.1667, 0.1667, 0.4703], ["C", 0.3333, 0.5, 0.4703], ["C", 0.5, 0.8333, 0.4703], ["C", 0.5, 0.3333, 0.4703], ["C", 0.6667, 0.6667, 0.4703], ["C", 0.8333, 0.0, 0.4703], ["C", 0.6667, 0.1667, 0.4703], ["C", 0.8333, 0.5, 0.4703], ["C", 0.0, 0.8333, 0.4703], ["C", 0.0, 0.3333, 0.4703], ["Si", 0.1667, 0.6667, 0.4295], ["Si", 0.3333, 0.0, 0.4295], ["Si", 0.1667, 0.1667, 0.4295], ["Si", 0.3333, 0.5, 0.4295], ["Si", 0.5, 0.8333, 0.4295], ["Si", 0.5, 0.3333, 0.4295], ["Si", 0.6667, 0.6667, 0.4295], ["Si", 0.8333, 0.0, 0.4295], ["Si", 0.6667, 0.1667, 0.4295], ["Si", 0.8333, 0.5, 0.4295], ["Si", 0.0, 0.8333, 0.4295], ["Si", 0.0, 0.3333, 0.4295], ["C", 1.0, 0.5, 0.416], ["C", 0.1667, 0.8333, 0.416], ["C", 0.0, 0.0, 0.416], ["C", 0.1667, 0.3333, 0.416], ["C", 0.3333, 0.6667, 0.416], ["C", 0.3333, 0.1667, 0.416], ["C", 0.5, 0.5, 0.416], ["C", 0.6667, 0.8333, 0.416], ["C", 0.5, 1.0, 0.416], ["C", 0.6667, 0.3333, 0.416], ["C", 0.8333, 0.6667, 0.416], ["C", 0.8333, 0.1667, 0.416], ["Si", 1.0, 0.5, 0.375], ["Si", 0.1667, 0.8333, 0.375], ["Si", 0.0, 0.0, 0.375], ["Si", 0.1667, 0.3333, 0.375], ["Si", 0.3333, 0.6667, 0.375], ["Si", 0.3333, 0.1667, 0.375], ["Si", 0.5, 0.5, 0.375], ["Si", 0.6667, 0.8333, 0.375], ["Si", 0.5, 1.0, 0.375], ["Si", 0.6667, 0.3333, 0.375], ["Si", 0.8333, 0.6667, 0.375], ["Si", 0.8333, 0.1667, 0.375], ["C", 0.1667, 0.6667, 0.3613], ["C", 0.3333, 0.0, 0.3613], ["C", 0.1667, 0.1667, 0.3613], ["C", 0.3333, 0.5, 0.3613], ["C", 0.5, 0.8333, 0.3613], ["C", 0.5, 0.3333, 0.3613], ["C", 0.6667, 0.6667, 0.3613], ["C", 0.8333, 0.0, 0.3613], ["C", 0.6667, 0.1667, 0.3613], ["C", 0.8333, 0.5, 0.3613], ["C", 0.0, 0.8333, 0.3613], ["C", 0.0, 0.3333, 0.3613], ["H", 0.1667, 0.6667, 0.3382], ["H", 0.3333, 0.0, 0.3382], ["H", 0.1667, 0.1667, 0.3382], ["H", 0.3333, 0.5, 0.3382], ["H", 0.5, 0.8333, 0.3382], ["H", 0.5, 0.3333, 0.3382], ["H", 0.6667, 0.6667, 0.3382], ["H", 0.8333, 0.0, 0.3382], ["H", 0.6667, 0.1667, 0.3382], ["H", 0.8333, 0.5, 0.3382], ["H", 0.0, 0.8333, 0.3382], ["H", 0.0, 0.3333, 0.3382], ["Si", 0.001, 0.5047, 0.9996], ["Si", 0.1661, 0.8379, 0.0007], ["Si", 0.9987, 0.0034, 0.0015], ["Si", 0.1677, 0.3375, 0.9986], ["Si", 0.335, 0.6742, 0.9994], ["Si", 0.3345, 0.1736, 0.0007], ["Si", 0.5029, 0.5069, 0.9988], ["Si", 0.6682, 0.8357, 0.001], ["Si", 0.5044, 0.0056, 0.0], ["Si", 0.6653, 0.336, 0.9996], ["Si", 0.8324, 0.6697, 0.9998], ["Si", 0.8327, 0.1687, 0.9997], ["C", 0.1676, 0.6713, 0.0135], ["C", 0.3353, 0.0044, 0.0129], ["C", 0.1674, 0.1711, 0.0138], ["C", 0.3351, 0.5058, 0.0123], ["C", 0.5012, 0.8377, 0.0135], ["C", 0.5006, 0.339, 0.0133], ["C", 0.6677, 0.6694, 0.0137], ["C", 0.833, 0.0031, 0.0143], ["C", 0.6674, 0.1709, 0.0136], ["C", 0.833, 0.5024, 0.0129], ["C", 0.9995, 0.8353, 0.0139], ["C", 0.0002, 0.3367, 0.0125], ["Si", 0.1668, 0.6672, 0.0544], ["Si", 0.3338, 0.0007, 0.0544], ["Si", 0.1669, 0.1679, 0.0545], ["Si", 0.3338, 0.5011, 0.0538], ["Si", 0.5, 0.8339, 0.0545], ["Si", 0.5001, 0.3346, 0.0543], ["Si", 0.6667, 0.6668, 0.0545], ["Si", 0.8332, 0.0006, 0.0548], ["Si", 0.6668, 0.1674, 0.0544], ["Si", 0.8332, 0.5002, 0.0541], ["Si", 0.9997, 0.8332, 0.0547], ["Si", 0.0, 0.3339, 0.0539], ["C", 0.1667, 0.5, 0.068], ["C", 0.3333, 0.8333, 0.068], ["C", 0.1667, 1.0, 0.068], ["C", 0.3333, 0.3333, 0.068], ["C", 0.5, 0.6667, 0.068], ["C", 0.5, 0.1667, 0.068], ["C", 0.6667, 0.5, 0.068], ["C", 0.8333, 0.8333, 0.068], ["C", 0.6667, 1.0, 0.068], ["C", 0.8333, 0.3333, 0.068], ["C", 0.0, 0.6667, 0.068], ["C", 0.0, 0.1667, 0.068], ["Si", 0.1667, 0.5, 0.1089], ["Si", 0.3333, 0.8333, 0.1089], ["Si", 0.1667, 1.0, 0.1089], ["Si", 0.3333, 0.3333, 0.1089], ["Si", 0.5, 0.6667, 0.1089], ["Si", 0.5, 0.1667, 0.1089], ["Si", 0.6667, 0.5, 0.1089], ["Si", 0.8333, 0.8333, 0.1089], ["Si", 0.6667, 1.0, 0.1089], ["Si", 0.8333, 0.3333, 0.1089], ["Si", 0.0, 0.6667, 0.1089], ["Si", 0.0, 0.1667, 0.1089], ["C", 0.1667, 0.6667, 0.1226], ["C", 0.3333, 0.0, 0.1226], ["C", 0.1667, 0.1667, 0.1226], ["C", 0.3333, 0.5, 0.1226], ["C", 0.5, 0.8333, 0.1226], ["C", 0.5, 0.3333, 0.1226], ["C", 0.6667, 0.6667, 0.1226], ["C", 0.8333, 0.0, 0.1226], ["C", 0.6667, 0.1667, 0.1226], ["C", 0.8333, 0.5, 0.1226], ["C", 0.0, 0.8333, 0.1226], ["C", 0.0, 0.3333, 0.1226], ["Si", 0.1667, 0.6667, 0.1634], ["Si", 0.3333, 0.0, 0.1634], ["Si", 0.1667, 0.1667, 0.1634], ["Si", 0.3333, 0.5, 0.1634], ["Si", 0.5, 0.8333, 0.1634], ["Si", 0.5, 0.3333, 0.1634], ["Si", 0.6667, 0.6667, 0.1634], ["Si", 0.8333, 0.0, 0.1634], ["Si", 0.6667, 0.1667, 0.1634], ["Si", 0.8333, 0.5, 0.1634], ["Si", 0.0, 0.8333, 0.1634], ["Si", 0.0, 0.3333, 0.1634], ["C", 1.0, 0.5, 0.1769], ["C", 0.1667, 0.8333, 0.1769], ["C", 0.0, 0.0, 0.1769], ["C", 0.1667, 0.3333, 0.1769], ["C", 0.3333, 0.6667, 0.1769], ["C", 0.3333, 0.1667, 0.1769], ["C", 0.5, 0.5, 0.1769], ["C", 0.6667, 0.8333, 0.1769], ["C", 0.5, 1.0, 0.1769], ["C", 0.6667, 0.3333, 0.1769], ["C", 0.8333, 0.6667, 0.1769], ["C", 0.8333, 0.1667, 0.1769], ["Si", 1.0, 0.5, 0.2179], ["Si", 0.1667, 0.8333, 0.2179], ["Si", 0.0, 0.0, 0.2179], ["Si", 0.1667, 0.3333, 0.2179], ["Si", 0.3333, 0.6667, 0.2179], ["Si", 0.3333, 0.1667, 0.2179], ["Si", 0.5, 0.5, 0.2179], ["Si", 0.6667, 0.8333, 0.2179], ["Si", 0.5, 1.0, 0.2179], ["Si", 0.6667, 0.3333, 0.2179], ["Si", 0.8333, 0.6667, 0.2179], ["Si", 0.8333, 0.1667, 0.2179], ["C", 0.1667, 0.6667, 0.2315], ["C", 0.3333, 0.0, 0.2315], ["C", 0.1667, 0.1667, 0.2315], ["C", 0.3333, 0.5, 0.2315], ["C", 0.5, 0.8333, 0.2315], ["C", 0.5, 0.3333, 0.2315], ["C", 0.6667, 0.6667, 0.2315], ["C", 0.8333, 0.0, 0.2315], ["C", 0.6667, 0.1667, 0.2315], ["C", 0.8333, 0.5, 0.2315], ["C", 0.0, 0.8333, 0.2315], ["C", 0.0, 0.3333, 0.2315], ["H", 0.1667, 0.6667, 0.2547], ["H", 0.3333, 0.0, 0.2547], ["H", 0.1667, 0.1667, 0.2547], ["H", 0.3333, 0.5, 0.2547], ["H", 0.5, 0.8333, 0.2547], ["H", 0.5, 0.3333, 0.2547], ["H", 0.6667, 0.6667, 0.2547], ["H", 0.8333, 0.0, 0.2547], ["H", 0.6667, 0.1667, 0.2547], ["H", 0.8333, 0.5, 0.2547], ["H", 0.0, 0.8333, 0.2547], ["H", 0.0, 0.3333, 0.2547], ["O", 0.8367, 0.0721, 0.9044], ["O", 0.6062, 0.4428, 0.6736], ["Hf", 0.6971, 0.4647, 0.7135], ["O", 0.8344, 0.6705, 0.964], ["O", 0.078, 0.6962, 0.8306], ["Hf", 0.8059, 0.3883, 0.888], ["O", 0.5195, 0.5212, 0.9633], ["Hf", 0.3845, 0.5463, 0.807], ["O", 0.2808, 0.3779, 0.7784], ["O", 0.8898, 0.8155, 0.8541], ["O", 0.7756, 0.8818, 0.7378], ["O", 0.3226, 0.233, 0.6959], ["O", 0.8511, 0.4449, 0.7375], ["O", 0.8137, 0.1611, 0.6288], ["Hf", 0.8671, 0.0944, 0.723], ["O", 0.3475, 0.7773, 0.8005], ["O", 0.6597, 0.8328, 0.6277], ["O", 0.4527, 0.8115, 0.6779], ["O", 0.8834, 0.6344, 0.6873], ["O", 0.3889, 0.8633, 0.8618], ["Hf", 0.713, 0.2765, 0.7623], ["O", 0.7242, 0.8064, 0.9112], ["Hf", 0.154, 0.0354, 0.9389], ["O", 0.484, 0.3773, 0.9097], ["O", 0.8152, 0.1511, 0.9647], ["O", 0.5874, 0.5561, 0.8031], ["Hf", 0.3691, 0.0872, 0.7197], ["O", 0.572, 0.2726, 0.7917], ["Hf", 0.3738, 0.2314, 0.7952], ["Hf", 0.987, 0.4839, 0.8266], ["O", 0.0178, 0.8479, 0.9162], ["Hf", 0.7011, 0.9879, 0.938], ["O", 0.4046, 0.6129, 0.849], ["O", 0.8222, 0.7879, 0.7999], ["O", 0.6712, 0.3228, 0.6279], ["Hf", 0.4077, 0.3446, 0.6587], ["O", 0.9647, 0.3879, 0.9103], ["Hf", 0.308, 0.8646, 0.6653], ["O", 0.6418, 0.2201, 0.904], ["O", 0.5619, 0.5102, 0.7379], ["O", 0.3345, 0.1757, 0.9646], ["Hf", 0.5196, 0.793, 0.8743], ["Hf", 0.7428, 0.6237, 0.8353], ["O", 0.5028, 0.6953, 0.7715], ["O", 0.9179, 0.3258, 0.8568], ["O", 0.8454, 0.6826, 0.7381], ["Hf", 0.9161, 0.9267, 0.8914], ["O", 0.6205, 0.5804, 0.8691], ["Hf", 0.0496, 0.3065, 0.7801], ["Er", 0.0567, 0.6441, 0.7188], ["O", 0.3112, 0.1783, 0.7534], ["O", 0.3329, 0.692, 0.9636], ["Hf", 0.4014, 0.4435, 0.8728], ["O", 0.0038, 0.9975, 0.6279], ["Hf", 0.3415, 0.8568, 0.9356], ["Hf", 0.166, 0.4848, 0.6587], ["O", 0.0953, 0.1191, 0.9081], ["Hf", 0.9791, 0.6579, 0.9369], ["O", 0.2851, 0.0422, 0.815], ["Hf", 0.275, 0.8615, 0.8288], ["Hf", 0.6176, 0.5954, 0.9257], ["Hf", 0.8591, 0.8079, 0.7031], ["O", 0.5174, 0.8947, 0.913], ["Hf", 0.6568, 0.1506, 0.6602], ["O", 0.6767, 0.7304, 0.6853], ["O", 0.9883, 0.0875, 0.8576], ["O", 0.4951, 0.5142, 0.6279], ["O", 0.3536, 0.4951, 0.6767], ["O", 0.6688, 0.8341, 0.9656], ["O", 0.3449, 0.1905, 0.6289], ["O", 0.4614, 0.0768, 0.6805], ["O", 0.7616, 0.0805, 0.6864], ["O", 0.5817, 0.26, 0.7286], ["Er", 0.3039, 0.3663, 0.7285], ["O", 0.3361, 0.0331, 0.9204], ["O", 0.4505, 0.611, 0.9065], ["O", 0.6492, 0.3277, 0.9643], ["O", 0.0524, 0.3228, 0.6834], ["O", 0.1639, 0.8451, 0.964], ["O", 0.7732, 0.3428, 0.6803], ["O", 0.3301, 0.6545, 0.6292], ["O", 0.011, 0.5248, 0.9641], ["O", 0.2073, 0.8876, 0.7038], ["O", 0.8045, 0.482, 0.8465], ["O", 0.4981, 0.001, 0.6298], ["O", 0.2164, 0.6279, 0.7446], ["O", 0.6808, 0.8971, 0.846], ["Hf", 0.6902, 0.6914, 0.7639], ["Hf", 0.0056, 0.2436, 0.8852], ["O", 0.3633, 0.357, 0.832], ["O", 0.7771, 0.1362, 0.7569], ["O", 0.1702, 0.6911, 0.9173], ["O", 0.9007, 0.3774, 0.7905], ["O", 0.1592, 0.3275, 0.629], ["Hf", 0.3899, 0.7908, 0.7591], ["Er", 0.1958, 0.4998, 0.9322], ["Er", 0.9663, 0.1276, 0.6565], ["O", 0.7986, 0.5461, 0.9119], ["O", 0.1848, 0.8374, 0.63], ["O", 0.2094, 0.3937, 0.89], ["O", 0.1718, 0.3444, 0.9637], ["O", 0.1579, 0.4671, 0.8129], ["O", 0.1561, 0.6457, 0.6783], ["Hf", 0.8254, 0.5039, 0.6512], ["O", 0.9947, 0.493, 0.6297], ["O", 0.4347, 0.9821, 0.7471], ["O", 0.0017, 0.0045, 0.9665], ["O", 0.5108, 0.0057, 0.9637], ["Hf", 0.8662, 0.9606, 0.8253], ["Hf", 0.5087, 0.2309, 0.9327], ["Hf", 0.5241, 0.7001, 0.6574], ["O", 0.8225, 0.6559, 0.6272], ["O", 0.9778, 0.0183, 0.6973], ["O", 0.9743, 0.1246, 0.7987], ["O", 0.0629, 0.2584, 0.7393]]}, "structure_after_r2scan": {"lattice_angstrom": [[9.228, 5.328, 0.0], [-9.228, 5.328, 0.0], [0.0, 0.0, 46.222]], "sites_fractional": [["Si", 0.0003, 0.4984, 0.5925], ["Si", 0.1691, 0.8332, 0.5948], ["Si", 0.0013, 0.9949, 0.5925], ["Si", 0.1627, 0.3279, 0.5925], ["Si", 0.3318, 0.6627, 0.5929], ["Si", 0.3346, 0.1695, 0.5944], ["Si", 0.5009, 0.5013, 0.5928], ["Si", 0.6667, 0.8336, 0.5925], ["Si", 0.4976, 0.9975, 0.5938], ["Si", 0.6676, 0.331, 0.5923], ["Si", 0.8321, 0.6667, 0.5918], ["Si", 0.8292, 0.164, 0.5917], ["C", 0.1668, 0.6655, 0.5799], ["C", 0.3331, 0.0013, 0.5805], ["C", 0.1672, 0.165, 0.5795], ["C", 0.3311, 0.4963, 0.5795], ["C", 0.4976, 0.8313, 0.5797], ["C", 0.5018, 0.3344, 0.58], ["C", 0.6659, 0.6669, 0.5788], ["C", 0.8341, 0.9993, 0.5792], ["C", 0.6634, 0.1633, 0.579], ["C", 0.8338, 0.4985, 0.5792], ["C", 0.0018, 0.8301, 0.5793], ["C", 0.998, 0.3313, 0.5792], ["Si", 0.1666, 0.6667, 0.5388], ["Si", 0.3331, 0.0004, 0.5392], ["Si", 0.1671, 0.1664, 0.5387], ["Si", 0.3328, 0.4992, 0.5386], ["Si", 0.4992, 0.833, 0.5387], ["Si", 0.5002, 0.3334, 0.5388], ["Si", 0.6663, 0.6667, 0.5383], ["Si", 0.8334, 0.9997, 0.5385], ["Si", 0.6655, 0.1657, 0.5383], ["Si", 0.8335, 0.4997, 0.5384], ["Si", 0.0008, 0.8328, 0.5386], ["Si", 0.9997, 0.333, 0.5383], ["C", 0.1667, 0.5, 0.5249], ["C", 0.3333, 0.8333, 0.5249], ["C", 0.1667, 1.0, 0.5249], ["C", 0.3333, 0.3333, 0.5249], ["C", 0.5, 0.6667, 0.5249], ["C", 0.5, 0.1667, 0.5249], ["C", 0.6667, 0.5, 0.5249], ["C", 0.8333, 0.8333, 0.5249], ["C", 0.6667, 1.0, 0.5249], ["C", 0.8333, 0.3333, 0.5249], ["C", 0.0, 0.6667, 0.5249], ["C", 0.0, 0.1667, 0.5249], ["Si", 0.1667, 0.5, 0.4839], ["Si", 0.3333, 0.8333, 0.4839], ["Si", 0.1667, 1.0, 0.4839], ["Si", 0.3333, 0.3333, 0.4839], ["Si", 0.5, 0.6667, 0.4839], ["Si", 0.5, 0.1667, 0.4839], ["Si", 0.6667, 0.5, 0.4839], ["Si", 0.8333, 0.8333, 0.4839], ["Si", 0.6667, 1.0, 0.4839], ["Si", 0.8333, 0.3333, 0.4839], ["Si", 0.0, 0.6667, 0.4839], ["Si", 0.0, 0.1667, 0.4839], ["C", 0.1667, 0.6667, 0.4703], ["C", 0.3333, 0.0, 0.4703], ["C", 0.1667, 0.1667, 0.4703], ["C", 0.3333, 0.5, 0.4703], ["C", 0.5, 0.8333, 0.4703], ["C", 0.5, 0.3333, 0.4703], ["C", 0.6667, 0.6667, 0.4703], ["C", 0.8333, 0.0, 0.4703], ["C", 0.6667, 0.1667, 0.4703], ["C", 0.8333, 0.5, 0.4703], ["C", 0.0, 0.8333, 0.4703], ["C", 0.0, 0.3333, 0.4703], ["Si", 0.1667, 0.6667, 0.4295], ["Si", 0.3333, 0.0, 0.4295], ["Si", 0.1667, 0.1667, 0.4295], ["Si", 0.3333, 0.5, 0.4295], ["Si", 0.5, 0.8333, 0.4295], ["Si", 0.5, 0.3333, 0.4295], ["Si", 0.6667, 0.6667, 0.4295], ["Si", 0.8333, 0.0, 0.4295], ["Si", 0.6667, 0.1667, 0.4295], ["Si", 0.8333, 0.5, 0.4295], ["Si", 0.0, 0.8333, 0.4295], ["Si", 0.0, 0.3333, 0.4295], ["C", 1.0, 0.5, 0.416], ["C", 0.1667, 0.8333, 0.416], ["C", 0.0, 0.0, 0.416], ["C", 0.1667, 0.3333, 0.416], ["C", 0.3333, 0.6667, 0.416], ["C", 0.3333, 0.1667, 0.416], ["C", 0.5, 0.5, 0.416], ["C", 0.6667, 0.8333, 0.416], ["C", 0.5, 1.0, 0.416], ["C", 0.6667, 0.3333, 0.416], ["C", 0.8333, 0.6667, 0.416], ["C", 0.8333, 0.1667, 0.416], ["Si", 1.0, 0.5, 0.375], ["Si", 0.1667, 0.8333, 0.375], ["Si", 0.0, 0.0, 0.375], ["Si", 0.1667, 0.3333, 0.375], ["Si", 0.3333, 0.6667, 0.375], ["Si", 0.3333, 0.1667, 0.375], ["Si", 0.5, 0.5, 0.375], ["Si", 0.6667, 0.8333, 0.375], ["Si", 0.5, 1.0, 0.375], ["Si", 0.6667, 0.3333, 0.375], ["Si", 0.8333, 0.6667, 0.375], ["Si", 0.8333, 0.1667, 0.375], ["C", 0.1667, 0.6667, 0.3613], ["C", 0.3333, 0.0, 0.3613], ["C", 0.1667, 0.1667, 0.3613], ["C", 0.3333, 0.5, 0.3613], ["C", 0.5, 0.8333, 0.3613], ["C", 0.5, 0.3333, 0.3613], ["C", 0.6667, 0.6667, 0.3613], ["C", 0.8333, 0.0, 0.3613], ["C", 0.6667, 0.1667, 0.3613], ["C", 0.8333, 0.5, 0.3613], ["C", 0.0, 0.8333, 0.3613], ["C", 0.0, 0.3333, 0.3613], ["H", 0.1667, 0.6667, 0.3382], ["H", 0.3333, 0.0, 0.3382], ["H", 0.1667, 0.1667, 0.3382], ["H", 0.3333, 0.5, 0.3382], ["H", 0.5, 0.8333, 0.3382], ["H", 0.5, 0.3333, 0.3382], ["H", 0.6667, 0.6667, 0.3382], ["H", 0.8333, 0.0, 0.3382], ["H", 0.6667, 0.1667, 0.3382], ["H", 0.8333, 0.5, 0.3382], ["H", 0.0, 0.8333, 0.3382], ["H", 0.0, 0.3333, 0.3382], ["Si", 0.0017, 0.5008, 0.0004], ["Si", 0.1664, 0.8335, 0.0008], ["Si", 0.0002, 0.0015, 0.0011], ["Si", 0.1681, 0.3349, 0.9988], ["Si", 0.335, 0.6697, 0.9996], ["Si", 0.3345, 0.1703, 0.0008], ["Si", 0.503, 0.5045, 0.999], ["Si", 0.67, 0.8379, 0.9998], ["Si", 0.5036, 0.0036, 0.0002], ["Si", 0.6661, 0.3346, 0.0003], ["Si", 0.8322, 0.6666, 0.9992], ["Si", 0.8344, 0.169, 0.0002], ["C", 0.1683, 0.6685, 0.0137], ["C", 0.3347, 0.0015, 0.013], ["C", 0.168, 0.1689, 0.0137], ["C", 0.3355, 0.503, 0.0126], ["C", 0.5015, 0.836, 0.0131], ["C", 0.5004, 0.3367, 0.0135], ["C", 0.6686, 0.67, 0.0129], ["C", 0.8349, 0.0027, 0.014], ["C", 0.6673, 0.1689, 0.0138], ["C", 0.8337, 0.5009, 0.0131], ["C", 0.9995, 0.8327, 0.0134], ["C", 0.0016, 0.3347, 0.0132], ["Si", 0.167, 0.6669, 0.0545], ["Si", 0.3336, 0.0, 0.0544], ["Si", 0.167, 0.1675, 0.0544], ["Si", 0.3337, 0.5005, 0.0539], ["Si", 0.5002, 0.8337, 0.0543], ["Si", 0.4998, 0.3341, 0.0544], ["Si", 0.6671, 0.6672, 0.0541], ["Si", 0.8335, 0.0004, 0.0546], ["Si", 0.6666, 0.1669, 0.0545], ["Si", 0.8332, 0.5, 0.0542], ["Si", 0.9994, 0.8325, 0.0544], ["Si", 0.0002, 0.3333, 0.0542], ["C", 0.1667, 0.5, 0.068], ["C", 0.3333, 0.8333, 0.068], ["C", 0.1667, 1.0, 0.068], ["C", 0.3333, 0.3333, 0.068], ["C", 0.5, 0.6667, 0.068], ["C", 0.5, 0.1667, 0.068], ["C", 0.6667, 0.5, 0.068], ["C", 0.8333, 0.8333, 0.068], ["C", 0.6667, 1.0, 0.068], ["C", 0.8333, 0.3333, 0.068], ["C", 0.0, 0.6667, 0.068], ["C", 0.0, 0.1667, 0.068], ["Si", 0.1667, 0.5, 0.1089], ["Si", 0.3333, 0.8333, 0.1089], ["Si", 0.1667, 1.0, 0.1089], ["Si", 0.3333, 0.3333, 0.1089], ["Si", 0.5, 0.6667, 0.1089], ["Si", 0.5, 0.1667, 0.1089], ["Si", 0.6667, 0.5, 0.1089], ["Si", 0.8333, 0.8333, 0.1089], ["Si", 0.6667, 1.0, 0.1089], ["Si", 0.8333, 0.3333, 0.1089], ["Si", 0.0, 0.6667, 0.1089], ["Si", 0.0, 0.1667, 0.1089], ["C", 0.1667, 0.6667, 0.1226], ["C", 0.3333, 0.0, 0.1226], ["C", 0.1667, 0.1667, 0.1226], ["C", 0.3333, 0.5, 0.1226], ["C", 0.5, 0.8333, 0.1226], ["C", 0.5, 0.3333, 0.1226], ["C", 0.6667, 0.6667, 0.1226], ["C", 0.8333, 0.0, 0.1226], ["C", 0.6667, 0.1667, 0.1226], ["C", 0.8333, 0.5, 0.1226], ["C", 0.0, 0.8333, 0.1226], ["C", 0.0, 0.3333, 0.1226], ["Si", 0.1667, 0.6667, 0.1634], ["Si", 0.3333, 0.0, 0.1634], ["Si", 0.1667, 0.1667, 0.1634], ["Si", 0.3333, 0.5, 0.1634], ["Si", 0.5, 0.8333, 0.1634], ["Si", 0.5, 0.3333, 0.1634], ["Si", 0.6667, 0.6667, 0.1634], ["Si", 0.8333, 0.0, 0.1634], ["Si", 0.6667, 0.1667, 0.1634], ["Si", 0.8333, 0.5, 0.1634], ["Si", 0.0, 0.8333, 0.1634], ["Si", 0.0, 0.3333, 0.1634], ["C", 1.0, 0.5, 0.1769], ["C", 0.1667, 0.8333, 0.1769], ["C", 0.0, 0.0, 0.1769], ["C", 0.1667, 0.3333, 0.1769], ["C", 0.3333, 0.6667, 0.1769], ["C", 0.3333, 0.1667, 0.1769], ["C", 0.5, 0.5, 0.1769], ["C", 0.6667, 0.8333, 0.1769], ["C", 0.5, 1.0, 0.1769], ["C", 0.6667, 0.3333, 0.1769], ["C", 0.8333, 0.6667, 0.1769], ["C", 0.8333, 0.1667, 0.1769], ["Si", 1.0, 0.5, 0.2179], ["Si", 0.1667, 0.8333, 0.2179], ["Si", 0.0, 0.0, 0.2179], ["Si", 0.1667, 0.3333, 0.2179], ["Si", 0.3333, 0.6667, 0.2179], ["Si", 0.3333, 0.1667, 0.2179], ["Si", 0.5, 0.5, 0.2179], ["Si", 0.6667, 0.8333, 0.2179], ["Si", 0.5, 1.0, 0.2179], ["Si", 0.6667, 0.3333, 0.2179], ["Si", 0.8333, 0.6667, 0.2179], ["Si", 0.8333, 0.1667, 0.2179], ["C", 0.1667, 0.6667, 0.2315], ["C", 0.3333, 0.0, 0.2315], ["C", 0.1667, 0.1667, 0.2315], ["C", 0.3333, 0.5, 0.2315], ["C", 0.5, 0.8333, 0.2315], ["C", 0.5, 0.3333, 0.2315], ["C", 0.6667, 0.6667, 0.2315], ["C", 0.8333, 0.0, 0.2315], ["C", 0.6667, 0.1667, 0.2315], ["C", 0.8333, 0.5, 0.2315], ["C", 0.0, 0.8333, 0.2315], ["C", 0.0, 0.3333, 0.2315], ["H", 0.1667, 0.6667, 0.2547], ["H", 0.3333, 0.0, 0.2547], ["H", 0.1667, 0.1667, 0.2547], ["H", 0.3333, 0.5, 0.2547], ["H", 0.5, 0.8333, 0.2547], ["H", 0.5, 0.3333, 0.2547], ["H", 0.6667, 0.6667, 0.2547], ["H", 0.8333, 0.0, 0.2547], ["H", 0.6667, 0.1667, 0.2547], ["H", 0.8333, 0.5, 0.2547], ["H", 0.0, 0.8333, 0.2547], ["H", 0.0, 0.3333, 0.2547], ["O", 0.8412, 0.0466, 0.9059], ["O", 0.6182, 0.4415, 0.6741], ["Hf", 0.7224, 0.4546, 0.7129], ["O", 0.8317, 0.6587, 0.9631], ["O", 0.1, 0.6635, 0.8298], ["Hf", 0.8111, 0.355, 0.8905], ["O", 0.5184, 0.5145, 0.9636], ["Hf", 0.3802, 0.5283, 0.8064], ["O", 0.2866, 0.3301, 0.7861], ["O", 0.8986, 0.784, 0.8554], ["O", 0.7297, 0.8261, 0.7431], ["O", 0.3487, 0.2352, 0.6999], ["O", 0.8715, 0.4302, 0.7376], ["O", 0.8182, 0.161, 0.6275], ["Hf", 0.9276, 0.1795, 0.7141], ["O", 0.3905, 0.7444, 0.7998], ["O", 0.6612, 0.8326, 0.6277], ["O", 0.4481, 0.798, 0.6777], ["O", 0.8881, 0.6427, 0.6886], ["O", 0.4044, 0.824, 0.8619], ["Hf", 0.7261, 0.2538, 0.7614], ["O", 0.7189, 0.769, 0.908], ["Hf", 0.1563, 0.0164, 0.9391], ["O", 0.497, 0.3495, 0.9107], ["O", 0.8215, 0.1608, 0.9652], ["O", 0.5776, 0.5345, 0.8069], ["Hf", 0.3944, 0.0779, 0.7211], ["O", 0.5946, 0.2602, 0.7922], ["Hf", 0.3924, 0.2011, 0.7997], ["Hf", 0.9848, 0.4509, 0.8279], ["O", 0.0184, 0.8274, 0.9169], ["Hf", 0.7018, 0.0073, 0.9376], ["O", 0.4043, 0.5706, 0.85], ["O", 0.8272, 0.7452, 0.8017], ["O", 0.6822, 0.3291, 0.6282], ["Hf", 0.4167, 0.3416, 0.6612], ["O", 0.976, 0.3656, 0.9111], ["Hf", 0.3158, 0.8644, 0.6644], ["O", 0.6609, 0.1829, 0.9114], ["O", 0.5846, 0.4752, 0.7402], ["O", 0.3356, 0.1641, 0.9646], ["Hf", 0.5312, 0.7495, 0.8769], ["Hf", 0.7415, 0.594, 0.8378], ["O", 0.4646, 0.6085, 0.7642], ["O", 0.9161, 0.2934, 0.8583], ["O", 0.8579, 0.6741, 0.74], ["Hf", 0.9146, 0.8989, 0.8917], ["O", 0.6202, 0.5573, 0.8716], ["Hf", 0.0453, 0.2691, 0.7809], ["Er", 0.0694, 0.6618, 0.7194], ["O", 0.3367, 0.1585, 0.7561], ["O", 0.3328, 0.6802, 0.9637], ["Hf", 0.4037, 0.4035, 0.8742], ["O", 0.0049, 0.9894, 0.6271], ["Hf", 0.3433, 0.8372, 0.9348], ["Hf", 0.1712, 0.4867, 0.6574], ["O", 0.1001, 0.0955, 0.9073], ["Hf", 0.9816, 0.6399, 0.9373], ["O", 0.3152, 0.0023, 0.8143], ["Hf", 0.3001, 0.8207, 0.8277], ["Hf", 0.6233, 0.5689, 0.9264], ["Hf", 0.8416, 0.8112, 0.7094], ["O", 0.5174, 0.8661, 0.9137], ["Hf", 0.6648, 0.1579, 0.6584], ["O", 0.677, 0.7281, 0.6854], ["O", 0.9849, 0.0585, 0.8578], ["O", 0.4986, 0.5097, 0.6285], ["O", 0.3531, 0.4887, 0.6746], ["O", 0.6745, 0.8517, 0.9645], ["O", 0.3462, 0.1931, 0.6298], ["O", 0.4715, 0.0737, 0.6798], ["O", 0.7696, 0.0869, 0.6833], ["O", 0.6072, 0.2445, 0.7268], ["Er", 0.3443, 0.3545, 0.7378], ["O", 0.3366, 0.0139, 0.9201], ["O", 0.4476, 0.578, 0.909], ["O", 0.6511, 0.3269, 0.965], ["O", 0.049, 0.3145, 0.6823], ["O", 0.1652, 0.8332, 0.964], ["O", 0.7936, 0.3505, 0.6799], ["O", 0.3279, 0.6502, 0.6289], ["O", 0.0105, 0.5124, 0.965], ["O", 0.226, 0.8884, 0.7044], ["O", 0.8096, 0.4574, 0.8494], ["O", 0.5008, 0.0001, 0.6296], ["O", 0.23, 0.6657, 0.7467], ["O", 0.6859, 0.8521, 0.8462], ["Hf", 0.6886, 0.6533, 0.7661], ["Hf", 0.0128, 0.2163, 0.886], ["O", 0.3818, 0.2899, 0.8396], ["O", 0.835, 0.1497, 0.7535], ["O", 0.1712, 0.6705, 0.9173], ["O", 0.8998, 0.3462, 0.7922], ["O", 0.1455, 0.32, 0.6285], ["Hf", 0.4249, 0.7778, 0.7564], ["Er", 0.2092, 0.4862, 0.9312], ["Er", 0.9599, 0.1156, 0.653], ["O", 0.8066, 0.5175, 0.9123], ["O", 0.1865, 0.8345, 0.6299], ["O", 0.2143, 0.3674, 0.8907], ["O", 0.1733, 0.3387, 0.964], ["O", 0.1533, 0.4301, 0.8134], ["O", 0.1488, 0.6369, 0.6784], ["Hf", 0.8406, 0.5181, 0.6517], ["O", 0.0003, 0.4955, 0.6291], ["O", 0.4806, 0.9804, 0.7482], ["O", 0.0076, 0.0002, 0.9661], ["O", 0.5077, 0.0079, 0.9631], ["Hf", 0.8721, 0.9234, 0.8255], ["Hf", 0.5113, 0.2026, 0.9356], ["Hf", 0.5282, 0.6936, 0.6568], ["O", 0.8248, 0.6571, 0.6268], ["O", 0.9672, 0.0242, 0.7006], ["O", 0.9717, 0.0809, 0.7974], ["O", 0.1133, 0.2952, 0.74]]}, "definitions": "The barrier for holes is the channel's valence edge less the insulator's, and that for electrons is the insulator's conduction edge less the channel's. By our own rule, the glass's valence edge passes over one filled level for every 20 anions, which in oxides usually puts it 0.2 to 0.7 eV under the highest, and with nitrogen can put it further. Its conduction edge passes over up to as many empty levels that are spread over fewer than ten atoms.", "run_times": ["r²SCAN and HSE06 on the channel's crystal in our DFT code (8 atoms): 8 s on 16 vCPUs (Intel Xeon).", "melt, quench and vibrations of the glass with PET-MAD, 6 runs (103 atoms): 1,896 to 2,025 s each on 4 vCPUs (AMD EPYC).", "r²SCAN relaxation of the glass in our DFT code, 6 runs (103 atoms): 362 to 1,810 s each on 16 vCPUs (Intel Xeon).", "levels of the glass in our DFT code, once with HSE06 and twice with dielectric-dependent PBE0, 6 runs (103 atoms): 726 to 2,652 s each on 16 vCPUs (Intel Xeon).", "melt and quench of the insulator on the channel with PET-MAD, 10 runs (283 atoms): 1,172 to 6,024 s each on 16 vCPUs (AMD EPYC).", "r²SCAN relaxation of the stack in our DFT code, 10 runs (379 atoms): 247 to 1,017 s each on 16 vCPUs (Intel Xeon)."]}